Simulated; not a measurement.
{"formula": "Hf5CuZn4", "space_group": "P4/mmm", "property": "plasma frequency and Fermi velocity", "method": {"name": "r²SCAN", "program": "The DFT code and BoltzTraP2 26.3.1", "known_error": "In our tests on 28 metals, its plasma frequencies missed the measured ones by 13% in the median and were mostly too high, most of all in the magnets Fe and FeSn, at 1.7 and 2.6 times the measured."}, "notes": ["The sums over the Fermi surface are at 300 K, without spin–orbit coupling. The plasma frequency is Drude's, unscreened. All electrons are taken to have one mean free path λ, which isn't calculated. Correlations that make electrons heavier are left out.", "These are the figures of the magnetic order that is given, and can change much with that order."], "caution": "Some of these results are doubtful; see the notes after them.", "values": {"plasma_frequency_eV": 2.15, "rms_fermi_velocity_1e5_m_per_s": 2.47, "resistivity_times_mean_free_path_1e-16_ohm_m2": 32.6, "lowest_plasma_frequency_eV": 1.43, "highest_plasma_frequency_eV": 2.43, "resistivity_times_mean_free_path_along_best_axis_1e-16_ohm_m2": 25.2, "resistivity_times_mean_free_path_along_worst_axis_1e-16_ohm_m2": 79.1}, "structure": {"cell": {"a": 3.269, "c": 16.351}, "sites": [["Hf", "1a", 0, 0, 0], ["Hf", "2g", 0, 0, 0.2014], ["Hf", "2g", 0, 0, 0.4037], ["Cu", "1d", 0.5, 0.5, 0.5], ["Zn", "2h", 0.5, 0.5, 0.1006], ["Zn", "2h", 0.5, 0.5, 0.3024]], "relaxed_in": "r²SCAN", "starting_structure": "a calculated one from the Alexandria database"}, "ground_state": {"method": "r²SCAN", "program": "dft", "energy_above_hull_meV_per_atom": 36, "magnetic_order": "antiferromagnetic", "kind_of_order_is_decided_in_this_method": false}, "notes_on_the_results": {"notes": ["The plasma frequency is 2.43 eV in the ab plane and 1.43 along c, with a root mean square of 2.15. On their own k-mesh, these sums have 0.51 states per eV and atom at the Fermi level.", "The resistivity times λ is 25.2 × 10⁻¹⁶ Ω m² in the ab plane and 79.1 along c, with a harmonic mean of 32.6.", "A check of the slopes at some points suggests that the interpolation makes the plasma frequency about 4% too low.", "The remaining notes are on the crystal's structure and ground state.", "The magnetic order is undecided, since the lowest states are too close to rank with confidence. DFT often gives a metal weak moments that the real one lacks, so this one's may not be real."]}, "run_times": {"this_property": ["r²SCAN single point with band energies, 34 runs (20 atoms, 242 k-points, spin-polarised): from 61 s (bands at 90 k-points) to 8.8 min (bands at 492 k-points) on 16 vCPUs, summing to 2.5 h.", "BoltzTraP2, band interpolation and Boltzmann transport, 6 runs (20 atoms, 24 bands): from 4 s (36 irreducible k-points) to 82 s (2,880 irreducible k-points) on 4 vCPUs (AMD EPYC), summing to 2.0 min.", "BoltzTraP2, band interpolation and Boltzmann transport (20 atoms, 24 bands, 7,380 irreducible k-points): 6.2 min on 32 vCPUs (AMD EPYC).", "Together these used 43 vCPU-hours."]}}